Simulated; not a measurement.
{"title": "First ligand exchange, on hydroxylated monoclinic ZrO₂(-111), with 4.5 bridging OH per nm²: ZrI₄ binds at O–H and loses I as HI", "sort": "first ligand exchange", "process": "Steps of this sort occur in a precursor's half-cycle of atomic layer deposition. These molecules and this surface are one of many combinations that were calculated for comparison, and need not be a working process.", "equation": "O–H* + ZrI₄ → O–ZrI₃* + HI", "notation": "A star marks what is bound to the surface.", "surface": "hydroxylated monoclinic ZrO₂(-111), with 4.5 bridging OH per nm²", "molecules": ["ZrI₄, zirconium tetraiodide", "HI, hydrogen iodide"], "series": [{"series": "on several surfaces: ZrI₄ binds at X–H and loses I as HI", "what_changes": "the surface", "here": "hydroxylated monoclinic ZrO₂(-111), with 4.5 bridging OH per nm²"}, {"series": "on hydroxylated monoclinic ZrO₂(-111), with 4.5 bridging OH per nm²: ZrL₄ binds at O–H and loses L as HL", "what_changes": "the ligand L", "here": "I"}, {"series": "on hydroxylated monoclinic ZrO₂(-111), with 4.5 bridging OH per nm²: ZrI₄ loses one I after another, the first as it arrives from the gas", "what_changes": "the number of ligands already lost", "here": 0}], "method": {"slab": "The slab was cut from the bulk crystal, with 3 trilayers, of which the lowest is held. Water was split on it, at places that were sought with the learned potential PET-MAD and ranked in r²SCAN+rVV10. Its back has the same ending, which is held too. The cell has r²SCAN+rVV10's own lattice constants. Every OH bridges two Zr, whereas half of those on the like face of HfO₂ are terminal, so the two differ in their sites as well as their cation. For this record DFT relaxed all but the 45 held atoms of the slab's 126 (Zr₃₆H₁₂O₇₈), in a periodic cell of 11.97 by 12.18 Å at 114° (1.33 nm²) that is 27.5 Å high. Any DFT that went into making the slab beforehand, as for its lattice constants, was done in our DFT code, another plane-wave PAW code.", "dft": "Plane-wave PAW DFT in VASP 6.6.1, with a cutoff of 500 eV, the Γ point alone, Gaussian smearing of 0.01 eV and a dipole correction. Each gas is one molecule in a box, at the same cutoff. The PAW datasets are VASP's H_GW, I, O_GW_new and Zr_sv_GW, whose projectors are applied in real space on slabs. Structures were converged on r²SCAN+rVV10's own forces, to 0.03 eV/Å unless a doubt says otherwise, by our optimiser, in which a learned potential only chooses the next point. Each energy is then a single point from a fresh start, with its total moment held at a whole number. Where a closed shell on a slab had orbitals that polarise easily, or a narrow gap, a start with opposed moments was tried too, and a triplet if that won, if the gap was narrow or, in r²SCAN+rVV10, if one atom had filled and empty levels close together. A molecule with a small gap was tried at other total moments. Other methods began from r²SCAN+rVV10's moments, and on a slab kept an open shell's total. The lowest state is given, and that search can miss a lower one. The values in HSE06-D3(BJ), rev-vdW-DF2 and RPBE are such single points on r²SCAN+rVV10's structures, and not those methods' own minima or saddles. RPBE has no dispersion term, so can put a state that dispersion binds, as it does a large adsorbed molecule, far too high. Short launches in RPBE start each run, seed its spins, and print the charges of r²SCAN+rVV10's orbitals, which they then hold still. Their energies and forces, of which VASP can warn, aren't used.", "search": "Paths were searched with the potential PET-MAD (PET-MAD-S 1.6, learned from r²SCAN without spin), with D3(BJ) added. From 22 choices of reacting atoms it relaxed 287 poses with the bonds half made, tried to climb from 51 of them to saddles, and drove the bonds from 30 other starts, and found 22 paths, repeats included. The choices were of these sorts: at an OH bonded to two Zr, with that group's own hydrogen; at an O atom bonded to three Zr, with the proton of a neighbour, an OH bonded to two Zr; at an OH bonded to two Zr, with that group's own hydrogen, from a start that also touches an O atom bonded to three Zr. A second learned potential made 148 further searches for saddles and relaxed 200 poses of the adsorbed gas. 6 of the lowest paths were then tried in DFT. The record gives one that runs downhill from the gas if there is one, and otherwise the lowest, preferring those without side reactions. Each saddle has a negative curvature in DFT, and was followed down on both sides. A lower path, or another reaction altogether, may exist. Any barrier between the gas and the path's start wasn't searched for in DFT.", "zero_point_terms": "They are harmonic, from the vibrations of 12 atoms at and around the reacting bonds, with all the others held. Each is for r²SCAN+rVV10's own states, and needn't suit a method whose value is between others. DFT's are from central differences of 0.03 Å, which soften the turning of an X–H, so that a free H₂'s or HF's reads up to about 200i cm⁻¹. "}, "known_errors": ["This sort of step missed our check against measurements. Against 4 measured apparent activation energies, of silanes with silica's OH and of water with Al–CH₃, with zero-point terms added, r²SCAN+rVV10 was off by 0.27 eV on average (31% of their mean size), and too low in 2. On the same structures the error was 0.26 eV (30%) in HSE06-D3(BJ), 0.28 eV (33%) in rev-vdW-DF2, 0.48 eV (56%) in RPBE. Of 5 differences over 0.3 eV between those cases, r²SCAN+rVV10 had the right sign in 3, and was off by 0.45 eV (55%) on average. One reference was measured in supercritical CO₂, and one is our slope through two measured rates. No barrier of a metal precursor, or on a nitride, was checked. As a rough test of energies, one molecule's ligand exchanges in r²SCAN+rVV10 released this share of a whole cycle's measured heat, which includes the film's condensation: 72% for Al₂O₃. These checks, and any counts of repeated searches, are from calculations in our DFT code, another code. On our DFT code's structures for 81 cases, VASP's barriers and energies differed from that code's by a mean 0.016 eV in r²SCAN+rVV10 (1.4% of their mean size), by 0.009 eV or less in HSE06-D3(BJ) and RPBE (under 1%), and by 0.031 eV in rev-vdW-DF2 (3%). In the 38 quickest of 64 cases that were repeated whole, r²SCAN+rVV10's values differed by a median 0.013 eV (1%). But three of those searches ended with another path or site, and had values up to fourfold, or 1.5 eV, apart.", "In 97 random steps of this kind, searched with one potential, a second search with twice the tries found a path more than 0.1 eV lower, or one with no barrier, in 16, where barriers averaged 0.9 eV. Three slower ones hadn't ended, and neither search can find a mechanism that wasn't among its routes.", "In our DFT code, a finer k-mesh moved barriers and reaction energies by under 0.01 eV on average (under 1%), and by 0.17 eV at most.", "Energies are electronic ones, extrapolated to no smearing, with no zero-point, thermal or entropy terms and no spin–orbit coupling. They hold for this slab and coverage, and the slab's size wasn't varied for this case."], "doubts": ["Some of these results are doubtful; see the notes after them."], "reacting_bonds": {"site_and_mechanism": "at an OH bonded to two Zr, with that group's own hydrogen, from a start that also touches an O atom bonded to three Zr", "bonds_to_form": ["H126–I129", "Zr127–O118"], "bonds_to_break": ["O118–H126"], "pairs_that_the_search_drew_together": ["Zr127–O112"], "bonds_free_to_break_or_stay": ["Zr127–I129"]}, "outcome": "Two saddles were found on the path. The path's largest rise is from the adsorbed complex to the products apart.", "values": [{"quantity": "barrier", "definition": "The energy of saddle 1 less that of the adsorbed complex. It's the path's largest rise from a minimum to a later saddle. The path itself starts 0.76 eV above the latter, and no barrier between those two was calculated. In RPBE, another of the path's saddles or minima gives a larger value, which is the one given.", "eV": {"r²SCAN+rVV10": 0.94, "HSE06-D3(BJ)": 1.17, "rev-vdW-DF2": 0.84, "RPBE": 0.82}, "agreement": "The slab's 3 methods with dispersion span 0.33 eV, or 35% of r²SCAN+rVV10's value.", "zero_point_term_to_add_eV": {"r²SCAN+rVV10": -0.02}}, {"quantity": "saddle's energy from the gas", "definition": "The energy of saddle 1 less that of the reactants apart. It's negative where the saddle lies below the gas's level. In RPBE, another of the path's saddles or minima gives a larger value, which is the one given.", "eV": {"r²SCAN+rVV10": -1.94, "HSE06-D3(BJ)": -2.62, "rev-vdW-DF2": -1.69, "RPBE": 0.06}, "agreement": "The slab's 3 methods with dispersion agree on the sign, and span 0.93 eV, or 48% of r²SCAN+rVV10's value. RPBE, without dispersion, has the opposite sign to r²SCAN+rVV10.", "zero_point_term_to_add_eV": {"r²SCAN+rVV10": 0.0}}, {"quantity": "reverse barrier, out of an earlier well", "definition": "The energy of saddle 1 less that of intermediate 2. It's the largest such rise on the way back from the path's end. Intermediate 2 comes before the step's own change is complete, and from the path's end back to it the largest rise is only 0.18 eV in r²SCAN+rVV10.", "eV": {"r²SCAN+rVV10": 0.84, "HSE06-D3(BJ)": 0.92, "rev-vdW-DF2": 0.74, "RPBE": 0.18}, "agreement": "The slab's 3 methods with dispersion span 0.18 eV, or 21% of r²SCAN+rVV10's value.", "zero_point_term_to_add_eV": {"r²SCAN+rVV10": 0.02}}, {"quantity": "largest rise", "definition": "Each method's own largest rise from one state to a later one, between the reactants and the products, among the states that it calculated. In r²SCAN+rVV10 it's from the adsorbed complex to the products apart.", "eV": {"r²SCAN+rVV10": 1.19, "HSE06-D3(BJ)": 1.58, "rev-vdW-DF2": 1.05, "RPBE": 0.82}, "agreement": "The slab's 3 methods with dispersion span 0.53 eV, or 45% of r²SCAN+rVV10's value.", "zero_point_term_to_add_eV": {"r²SCAN+rVV10": -0.19}}, {"quantity": "adsorption energy", "definition": "The energy of the adsorbed complex less that of the reactants apart. It's negative where the gas binds. The value includes a change of the surface's own, in which Zr102–O108 and Zr105–O118 parted. Only places near the reacting sites were searched.", "eV": {"r²SCAN+rVV10": -2.88, "HSE06-D3(BJ)": -3.79, "rev-vdW-DF2": -2.53, "RPBE": -0.75}, "agreement": "The slab's 3 methods with dispersion agree on the sign, and span 1.26 eV, or 44% of r²SCAN+rVV10's value. RPBE, without dispersion, has the same sign as r²SCAN+rVV10.", "zero_point_term_to_add_eV": {"r²SCAN+rVV10": 0.02}}, {"quantity": "reaction energy", "definition": "The energy of the products apart less that of the reactants apart. It's negative where the step releases energy. The surface after was relaxed from this path's end, and may not be in its lowest form.", "eV": {"r²SCAN+rVV10": -1.69, "HSE06-D3(BJ)": -2.21, "rev-vdW-DF2": -1.48, "RPBE": -0.02}, "agreement": "The slab's 3 methods with dispersion agree on the sign, and span 0.73 eV, or 43% of r²SCAN+rVV10's value.", "zero_point_term_to_add_eV": {"r²SCAN+rVV10": -0.16}}, {"quantity": "reaction energy to the lowest product found", "definition": "The same equation's energy, to the lowest product of a separate search over sites and conformers, which a learned potential proposed and DFT relaxed. No path to that product was calculated. This case's series take this value. Its route or site, before it relaxed: at an O atom bonded to three Zr, with the proton of a neighbour, an OH bonded to two Zr. In it O110 is bonded to Zr127, Zr97, Zr105 and Zr101; O119 is bonded to Zr127 and Zr97; Zr127 is bonded to O119, O110, O115, I130, I128 and I131.", "eV": {"r²SCAN+rVV10": -2.05, "HSE06-D3(BJ)": -2.71, "rev-vdW-DF2": -1.82, "RPBE": -0.26}, "agreement": "The slab's 3 methods with dispersion agree on the sign, and span 0.89 eV, or 43% of r²SCAN+rVV10's value. RPBE, without dispersion, has the same sign as r²SCAN+rVV10."}, {"quantity": "reaction energy before anything leaves", "definition": "The energy of the path's end less that of the reactants apart.", "eV": {"r²SCAN+rVV10": -2.38, "HSE06-D3(BJ)": -3.07, "rev-vdW-DF2": -2.14, "RPBE": -0.04}, "agreement": "The slab's 3 methods with dispersion agree on the sign, and span 0.93 eV, or 39% of r²SCAN+rVV10's value. RPBE, without dispersion, has the same sign as r²SCAN+rVV10.", "zero_point_term_to_add_eV": {"r²SCAN+rVV10": -0.13}}, {"quantity": "desorption energy of what leaves", "definition": "The energy of the products apart less that of the path's end. It includes the surface's relaxation afterwards, and no barrier to it was searched for.", "eV": {"r²SCAN+rVV10": 0.69, "HSE06-D3(BJ)": 0.86, "rev-vdW-DF2": 0.66, "RPBE": 0.02}, "agreement": "The slab's 3 methods with dispersion agree on the sign, and span 0.20 eV, or 29% of r²SCAN+rVV10's value.", "zero_point_term_to_add_eV": {"r²SCAN+rVV10": -0.03}}], "rate_constants": {"about": "log₁₀ of rates in s⁻¹ over one saddle at one site, by harmonic transition-state theory. Each takes its method's energies, and r²SCAN+rVV10's quantum vibrations of the atoms that the zero-point terms cover, with those under 50 cm⁻¹ raised to that. The spread is that of the methods with dispersion. It isn't the whole error, since tunnelling, other paths, anharmonic motion and the other atoms' entropy are left out. None is given where a barrier is too low for the theory, or from a molecule that the method binds by under 3kT. They haven't been checked against measurements, and aren't rates of growth or etching.", "tables": [{"of": "From the adsorbed complex over saddle 1. The molecule can desorb instead, so this doesn't rank gases by how readily they react. In RPBE another saddle or minimum gives a larger rise, so there the step is probably slower. The products lie above this saddle, so the whole step can be far slower.", "rates": [{"celsius": 100, "log10_per_second": {"r²SCAN+rVV10": 0.2, "HSE06-D3(BJ)": -3.0, "rev-vdW-DF2": 1.5, "RPBE": 3.6}, "spread_in_decades": 4.5}, {"celsius": 200, "log10_per_second": {"r²SCAN+rVV10": 2.8, "HSE06-D3(BJ)": 0.4, "rev-vdW-DF2": 3.9, "RPBE": 5.5}, "spread_in_decades": 3.5}, {"celsius": 300, "log10_per_second": {"r²SCAN+rVV10": 4.5, "HSE06-D3(BJ)": 2.5, "rev-vdW-DF2": 5.4, "RPBE": 6.8}, "spread_in_decades": 2.9}, {"celsius": 400, "log10_per_second": {"r²SCAN+rVV10": 5.8, "HSE06-D3(BJ)": 4.0, "rev-vdW-DF2": 6.5, "RPBE": 7.7}, "spread_in_decades": 2.5}]}, {"of": "Backwards from intermediate 2 over saddle 1.", "rates": [{"celsius": 100, "log10_per_second": {"r²SCAN+rVV10": 0.7, "HSE06-D3(BJ)": -0.5, "rev-vdW-DF2": 2.0, "RPBE": null}, "spread_in_decades": 2.5}, {"celsius": 200, "log10_per_second": {"r²SCAN+rVV10": 3.1, "HSE06-D3(BJ)": 2.2, "rev-vdW-DF2": 4.1, "RPBE": null}, "spread_in_decades": 1.9}, {"celsius": 300, "log10_per_second": {"r²SCAN+rVV10": 4.7, "HSE06-D3(BJ)": 3.9, "rev-vdW-DF2": 5.5, "RPBE": null}, "spread_in_decades": 1.6}, {"celsius": 400, "log10_per_second": {"r²SCAN+rVV10": 5.8, "HSE06-D3(BJ)": 5.2, "rev-vdW-DF2": 6.5, "RPBE": null}, "spread_in_decades": 1.3}]}]}, "notes": ["Where two minima follow each other on the path, the saddle between them wasn't located. They can differ in conformation or in bonding.", "The first search's path had its top at -1.67 eV from the reactants apart in r²SCAN+rVV10, and a saddle at which none of the step's bonds was clearly changing. So the search was repeated from another seed. This record gives the second path. The first's last energy is -1.54 eV.", "HSE06-D3(BJ)'s exact exchange is on VASP's coarser grid (PRECFOCK = Fast). "], "states": {"about": "All of these are r²SCAN+rVV10's, unless a key names another method. An atom's number is its place in the cell, and a bonded neighbour is any atom within about 1.3 times the sum of the covalent radii, which at a saddle can be a mere contact. Energies count from the surface before the step, with any arriving gas far away. An imaginary wavenumber is from DFT's curvature along a direction that the optimiser's model gave, so its size is roughly a lower limit. Stiff vibrations are the harmonic ones above 1300 cm⁻¹, of the atoms around the reacting bonds alone. A slab's gap and edges are those of the whole thin slab at its k-points, surface states and underside included, so they aren't the material's own. Where a molecule has no bound empty level, its LUMO is a state of its box. The dipole is the whole cell's, and is positive where its positive end is on top. Bader's charges are from VASP's smooth valence density, in basins that critic2 found, and in tests lay up to 0.23 e from those of our DFT code (about 6% of Si's, and 10% of H's). ", "in_order": [{"state": "the surface before the step", "is": "a minimum", "lengths_Å": {"O118–H126": 0.97}, "stiff_vibrations_per_cm": [3744], "bonded_neighbours_Å": {"O112": "Zr101 2.10, Zr91 2.10, Zr105 2.18", "O118": "H126 0.97, Zr98 2.19, Zr105 2.36", "H126": "O118 0.97"}, "bader_charges_e": {"O112": -1.32, "O118": -1.33, "H126": 0.62}, "gap_eV": {"r²SCAN+rVV10": 4.43, "HSE06-D3(BJ)": 5.54}, "band_edges_from_the_vacuum_eV": {"r²SCAN+rVV10": {"highest_filled": -6.53, "lowest_empty": -2.1}, "HSE06-D3(BJ)": {"highest_filled": -7.23, "lowest_empty": -1.68}}, "dipole_e_Å": 0.0}, {"state": "the arriving gas", "is": "a molecule of ZrI₄", "lengths_Å": {"Zr127–I129": 2.69}, "bonded_neighbours_Å": {"Zr127": "I130 2.69, I129 2.69, I128 2.69, I131 2.69", "I129": "Zr127 2.69"}, "bader_charges_e": {"Zr127": 1.93, "I129": -0.48}, "homo_lumo_gap_eV": {"r²SCAN+rVV10": 3.51, "HSE06-D3(BJ)": 4.13}}, {"state": "the adsorbed complex", "is": "a minimum off the path, the lowest that was found with the gas whole, which may lie at another site", "energy_eV": -2.88, "lengths_Å": {"Zr127–I129": 2.93, "Zr127–O118": 2.09, "Zr127–O108": 2.09}, "stiff_vibrations_per_cm": [3700], "bonded_neighbours_Å": {"O108": "Zr127 2.09, Zr105 2.13, Zr98 2.19", "O118": "H126 0.97, Zr127 2.09, Zr98 2.31", "Zr127": "O118 2.09, O108 2.09, I128 2.78, I130 2.85, I129 2.93, I131 2.96", "I129": "Zr127 2.93"}, "bader_charges_e": {"O108": -1.35, "O118": -1.32, "Zr127": 2.27, "I129": -0.6, "sum over the atoms from the gas": -0.06}, "gap_eV": {"r²SCAN+rVV10": 2.59, "HSE06-D3(BJ)": 3.29}, "dipole_e_Å": -1.06, "other_bonds_since_the_reactants": "Zr102–I131, Zr105–I130 and O108–Zr127 formed, and Zr102–O108 and Zr105–O118 parted"}, {"state": "the path's start", "is": "a minimum", "energy_eV": -2.12, "lengths_Å": {"H126–I129": 2.84, "Zr127–O118": 2.04, "O118–H126": 0.99, "Zr127–O112": 4.41, "Zr127–I129": 2.87}, "other_bonds_since_the_reactants": "Zr100–I129 and Zr105–I131 formed, and Zr105–O118 parted"}, {"state": "saddle 1", "is": "a saddle", "energy_eV": -1.94, "lengths_Å": {"H126–I129": 2.71, "Zr127–O118": 2.08, "O118–H126": 0.98, "Zr127–O112": 3.69, "Zr127–I129": 2.9}, "angles_deg": {"O118–H126–I129": 121, "Zr127–I129–H126": 52, "H126–O118–Zr127": 102, "I129–Zr127–O118": 82}, "stiff_vibrations_per_cm": [3484], "bonded_neighbours_Å": {"O112": "Zr91 2.09, Zr101 2.12, Zr105 2.19", "O118": "H126 0.98, Zr127 2.08, Zr98 2.30", "H126": "O118 0.98", "Zr127": "O118 2.08, I128 2.71, I130 2.81, I129 2.90, I131 2.91", "I129": "Zr127 2.90, Zr100 3.27"}, "bader_charges_e": {"O112": -1.33, "O118": -1.35, "H126": 0.65, "Zr127": 2.18, "I129": -0.58}, "gap_eV": {"r²SCAN+rVV10": 2.61, "HSE06-D3(BJ)": 3.3}, "dipole_e_Å": -0.72, "other_bonds_since_the_reactants": "Zr100–I129 and Zr105–I131 formed, and Zr105–O118 parted"}, {"state": "intermediate 1", "is": "a minimum", "energy_eV": -2.67, "lengths_Å": {"H126–I129": 2.47, "Zr127–O118": 2.08, "O118–H126": 1.0, "Zr127–O112": 2.12, "Zr127–I129": 4.35}, "other_bonds_since_the_reactants": "Zr100–I129, Zr101–I130, Zr105–I131 and O117–Zr127 formed, and Zr105–O118 parted"}, {"state": "intermediate 2", "is": "a minimum", "energy_eV": -2.78, "lengths_Å": {"H126–I129": 2.46, "Zr127–O118": 2.1, "O118–H126": 1.0, "Zr127–O112": 2.14, "Zr127–I129": 5.0}, "stiff_vibrations_per_cm": [3152], "bonded_neighbours_Å": {"O112": "Zr127 2.14, Zr91 2.18, Zr105 2.26, Zr101 2.30", "O118": "H126 1.00, Zr127 2.10, Zr98 2.28", "H126": "O118 1.00", "Zr127": "O118 2.10, O112 2.14, O117 2.29, I128 2.75, I131 2.81, I130 2.87", "I129": "Zr102 3.23"}, "bader_charges_e": {"O112": -1.38, "O118": -1.36, "H126": 0.63, "Zr127": 2.34, "I129": -0.65}, "gap_eV": {"r²SCAN+rVV10": 2.48, "HSE06-D3(BJ)": 3.18}, "dipole_e_Å": -0.99, "other_bonds_since_the_reactants": "Zr101–I130, Zr102–I129, Zr105–I131 and O117–Zr127 formed, and Zr105–O118 parted"}, {"state": "saddle 2", "is": "a saddle", "energy_eV": -2.2, "lengths_Å": {"H126–I129": 1.63, "Zr127–O118": 1.9, "O118–H126": 2.36, "Zr127–O112": 2.24, "Zr127–I129": 4.88}, "angles_deg": {"O118–H126–I129": 147, "Zr127–I129–H126": 4, "H126–O118–Zr127": 99, "I129–Zr127–O118": 46}, "stiff_vibrations_per_cm": [2209], "bonded_neighbours_Å": {"O112": "Zr91 2.17, Zr101 2.23, Zr105 2.23, Zr127 2.24", "O118": "Zr127 1.90, Zr98 2.15", "H126": "I129 1.63", "Zr127": "O118 1.90, O112 2.24, O117 2.29, I128 2.77, I131 2.85, I130 2.99", "I129": "H126 1.63"}, "bader_charges_e": {"O112": -1.37, "O118": -1.23, "H126": 0.02, "Zr127": 2.32, "I129": 0.0}, "gap_eV": {"r²SCAN+rVV10": 3.2, "HSE06-D3(BJ)": 3.94}, "dipole_e_Å": -0.84, "other_bonds_since_the_reactants": "Zr101–I130, Zr105–I131 and O117–Zr127 formed, and Zr105–O118 parted"}, {"state": "the path's end", "is": "a minimum", "energy_eV": -2.38, "lengths_Å": {"H126–I129": 1.67, "Zr127–O118": 1.88, "O118–H126": 3.83, "Zr127–O112": 2.25, "Zr127–I129": 5.79}, "stiff_vibrations_per_cm": [1747], "bonded_neighbours_Å": {"O112": "Zr91 2.17, Zr105 2.22, Zr101 2.23, Zr127 2.25", "O118": "Zr127 1.88, Zr98 2.15", "H126": "I129 1.67", "Zr127": "O118 1.88, O112 2.25, O117 2.26, I128 2.77, I131 2.89, I130 3.00", "I129": "H126 1.67, Zr102 3.25"}, "bader_charges_e": {"O112": -1.38, "O118": -1.22, "H126": 0.05, "Zr127": 2.33, "I129": -0.09}, "gap_eV": {"r²SCAN+rVV10": 3.27, "HSE06-D3(BJ)": 4.01}, "dipole_e_Å": -0.8, "other_bonds_since_the_reactants": "Zr101–I130, Zr102–I129, Zr105–I131 and O117–Zr127 formed, and Zr105–O118 parted"}, {"state": "the surface after the step", "is": "a minimum", "lengths_Å": {"Zr127–O118": 1.89, "Zr127–O112": 2.26}, "bonded_neighbours_Å": {"O112": "Zr91 2.17, Zr105 2.22, Zr101 2.22, Zr127 2.26", "O118": "Zr127 1.89, Zr98 2.14", "Zr127": "O118 1.89, O112 2.26, O117 2.30, I128 2.76, I131 2.83, I130 3.00"}, "bader_charges_e": {"O112": -1.37, "O118": -1.22, "Zr127": 2.32}, "gap_eV": {"r²SCAN+rVV10": 3.27, "HSE06-D3(BJ)": 4.02}, "band_edges_from_the_vacuum_eV": {"r²SCAN+rVV10": {"highest_filled": -6.75, "lowest_empty": -3.48}, "HSE06-D3(BJ)": {"highest_filled": -7.19, "lowest_empty": -3.17}}, "dipole_e_Å": -0.86, "other_bonds_since_the_reactants": "Zr101–I130, Zr105–I131 and O117–Zr127 formed, and Zr105–O118 parted"}, {"state": "the leaving gas", "is": "a molecule of HI", "lengths_Å": {"H126–I129": 1.61}, "stiff_vibrations_per_cm": [2342], "bonded_neighbours_Å": {"H126": "I129 1.61", "I129": "H126 1.61"}, "bader_charges_e": {"H126": -0.04, "I129": 0.04}, "homo_lumo_gap_eV": {"r²SCAN+rVV10": 5.61, "HSE06-D3(BJ)": 6.2}}]}, "structures": {"about": "Positions in Å of the reacting groups and the atoms that hold them, with the vacuum along +z. The slab is periodic in its plane, so two bonded atoms may be printed a cell apart. The minima and saddles are r²SCAN+rVV10's.", "the path's start": "Zr91 1.51 1.78 14.06; Zr98 1.43 -1.66 14.28; Zr100 -1.75 -0.43 14.43; Zr101 4.58 3.26 14.40; Zr102 3.90 -4.09 14.40; Zr105 4.44 -0.12 14.76; O112 3.31 1.71 15.12; O117 0.37 2.63 15.70; O118 1.13 -1.55 16.56; H126 0.21 -1.83 16.34; Zr127 1.12 -0.45 18.28; I128 1.03 -2.09 20.42; I129 -1.69 -0.25 17.74; I130 1.10 2.22 19.12; I131 3.93 -0.27 17.94", "saddle 1": "Zr91 1.52 1.77 14.00; Zr98 1.40 -1.64 14.28; Zr100 -1.75 -0.41 14.42; Zr101 4.58 3.26 14.39; Zr102 3.90 -4.09 14.42; Zr105 4.43 -0.12 14.78; O112 3.30 1.72 15.09; O117 0.41 2.42 15.80; O118 1.25 -0.87 16.45; H126 0.34 -1.24 16.48; Zr127 1.16 0.62 17.89; I128 1.04 -0.54 20.34; I129 -1.69 0.14 17.64; I130 1.53 3.27 18.75; I131 4.03 0.15 17.88", "saddle 2": "Zr91 1.52 1.73 13.91; Zr98 1.39 -1.58 14.31; Zr100 -1.74 -0.41 14.34; Zr101 4.55 3.30 14.48; Zr102 3.91 -4.11 14.44; Zr105 4.42 -0.19 14.78; O112 3.24 1.65 15.22; O117 0.61 2.50 15.83; O118 1.68 -0.33 16.04; H126 2.23 -1.98 17.64; Zr127 2.05 1.22 17.07; I128 0.26 1.01 19.17; I129 2.20 -3.56 18.02; I130 3.24 3.93 17.52; I131 4.42 0.08 18.15", "the path's end": "Zr91 1.52 1.73 13.91; Zr98 1.39 -1.57 14.30; Zr100 -1.74 -0.41 14.34; Zr101 4.55 3.30 14.48; Zr102 3.91 -4.09 14.48; Zr105 4.42 -0.18 14.76; O112 3.25 1.65 15.22; O117 0.62 2.51 15.83; O118 1.63 -0.29 16.01; H126 4.27 -2.34 17.88; Zr127 2.01 1.23 17.06; I128 0.25 1.07 19.19; I129 4.41 -4.00 17.69; I130 3.28 3.90 17.54; I131 4.38 0.02 18.18"}, "notes_on_the_results": {"doubts": ["The path's start lies 0.76 eV above the adsorbed complex. No path up to it was converged, so a higher saddle may lie there. Or a much easier way may start from that complex.", "At saddle 1 none of the step's own bonds is clearly forming or breaking: each is either well beyond a bond's length or little changed by the unstable mode, in which Zr127 moves most. So it's either a very loose saddle or that of another motion on the way, such as a group's turning. Values that rest on it are this path's, and a better path may lie lower."]}, "run_times": ["search for the step's paths with the learned potential PET-MAD and D3(BJ), 2 runs (131 atoms): 5,749 to 7,459 s each on 16 vCPUs (AMD EPYC).", "first guesses at the step's saddles with the learned potential PET-MAD and D3(BJ), 2 runs (131 atoms): 570 to 672 s each on 16 vCPUs (AMD EPYC).", "searches for saddles and their ends with a learned potential, and not DFT, 6 runs (131 atoms): 19 to 380 s each on one shared H100.", "turning groups about their bonds, with no energies, 2 runs: 3 s each on 4 vCPUs (AMD EPYC, Intel Xeon).", "relaxations with a learned potential, and not DFT, 3 runs (129 to 131 atoms): 25 to 36 s each on one shared H100.", "checks of the proposed structures with the learned potential PET-MAD and D3(BJ), 3 runs (131 atoms): 34 to 672 s each on 8 vCPUs (AMD EPYC, Intel Xeon).", "r²SCAN+rVV10 relaxation in VASP, with the learned potential PET-MAD choosing the steps (126 atoms): 904 s on 16 vCPUs (Intel Xeon).", "r²SCAN+rVV10 single point in VASP, after a rough start in RPBE, 27 runs (126 to 131 atoms): 342 to 2,188 s each on 32 vCPUs (AMD EPYC, Intel Xeon).", "r²SCAN+rVV10 relaxation of a molecule in VASP, with the learned potential PET-MAD choosing the steps, 3 runs (2 to 5 atoms): 59 to 196 s each on 8 vCPUs (AMD EPYC, Intel Xeon).", "r²SCAN+rVV10 single point of a molecule in VASP, after a rough start in RPBE, 3 runs (2 to 5 atoms): 70 to 413 s each on 8 vCPUs (AMD EPYC, Intel Xeon).", "r²SCAN+rVV10 search for saddles and their ends in VASP, with the learned potential PET-MAD choosing the steps, 2 runs (131 atoms): 16,482 to 28,230 s each on 32 vCPUs (AMD EPYC).", "r²SCAN+rVV10 relaxation in VASP, with the learned potential PET-MAD choosing the steps, 14 runs (126 to 131 atoms): 399 to 1,812 s each on 32 vCPUs (AMD EPYC, Intel Xeon).", "search for the lowest product with the learned potential PET-MAD and D3(BJ) (131 atoms): 762 s on 16 vCPUs (AMD EPYC).", "relaxations with the learned potential PET-MAD and D3(BJ) (129 atoms): 276 s on 16 vCPUs (AMD EPYC).", "rev-vdW-DF2 single point in VASP, after a rough start in RPBE, 14 runs (126 to 131 atoms): 722 to 1,588 s each on 16 vCPUs (AMD EPYC, Intel Xeon).", "RPBE single point in VASP, after a rough start in RPBE, 14 runs (126 to 131 atoms): 338 to 1,225 s each on 16 vCPUs (AMD EPYC, Intel Xeon).", "HSE06-D3(BJ) single point in VASP, after a rough start in RPBE, 14 runs (126 to 131 atoms): 1,194 to 6,769 s each on 32 vCPUs (AMD EPYC, Intel Xeon).", "rev-vdW-DF2 single point of a molecule in VASP, after a rough start in RPBE, 3 runs (2 to 5 atoms): 22 to 283 s each on 8 vCPUs (AMD EPYC).", "RPBE single point of a molecule in VASP, after a rough start in RPBE, 3 runs (2 to 5 atoms): 13 to 317 s each on 8 vCPUs (AMD EPYC).", "HSE06-D3(BJ) single point of a molecule in VASP, after a rough start in RPBE, 3 runs (2 to 5 atoms): 31 to 62 s each on 8 vCPUs (AMD EPYC).", "r²SCAN+rVV10 force constants by finite differences in VASP, 13 runs (126 to 131 atoms): 5,058 to 14,721 s each on 32 vCPUs (AMD EPYC, Intel Xeon).", "r²SCAN+rVV10 force constants by finite differences in VASP, 3 runs (2 to 5 atoms): 190 to 2,095 s each on 8 vCPUs (AMD EPYC)."]}